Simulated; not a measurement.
{"property": "core-level binding energies and their shifts (XPS)", "surface": "bare C54-TiSi₂(001)", "species": "CoCp(CO)2 (dicarbonyl(cyclopentadienyl)cobalt), adsorbed whole. 1 of its C is bonded to 2 Si and 1 Ti of the surface; 1 of its O is bonded to 1 Ti of the surface; 1 of its C is bonded to 1 Si and 1 Ti of the surface; its Co is bonded to 1 Si and 1 Ti of the surface; 1 of its O is bonded to 1 Si and 1 Ti of the surface. Within the slab 2 Si–Si bonds opened and 3 Si–Si bonds formed.", "structure_from": "r²SCAN+rVV10 in our DFT code relaxed it, after a search with a learned potential. It's the lowest structure found in which the adsorbate stays whole, but the search also met a lower product of a reaction. In that functional it lies at -3.29 eV from the clean slab and the free adsorbate.", "series": ["Core levels after adsorption of compounds of Co on bare C54-TiSi₂(001), changing the ligands", "Core levels after adsorption of CoCp(CO)2 on bare silicides and aluminides, changing the compound"], "slab": "The slab was cut from the bulk crystal, with 4 atomic layers. The lowest 2 are held at the bulk's places. Here its cell has 32 Ti, 64 Si, Co, 7 C, 5 H and 2 O in all, on 1.57 nm², which makes 0.64 of the added species per nm². This four-layer slab takes a slight (2×1) distortion, which is calculated and not a measured one. The clean face is metastable, as a rearranged form of a slab of 96 atoms lies about 1.1 eV lower in r²SCAN+rVV10.", "definition": "A binding energy is the energy that takes one electron out of that atom's core shell, with the other electrons relaxed and the nuclei held, as in the main line of an X-ray photoelectron spectrum (XPS). It counts from the Fermi level. For a shift from a gas, the clean face's work function is added. A shift is this line less the other, so that a positive one is a higher binding energy. Its initial-state part is the change in the depth of the shell's Kohn–Sham level without a hole, and its final-state part is the rest, which is negative where the hole is better screened. Satellites, multiplets and vibrations are left out.", "method": "Plane-wave PAW DFT in VASP 6.6.1, in r²SCAN, RPBE and PBEsol, all on that one structure, with a cutoff of 450 eV, real-space projectors, Gaussian smearing of 0.15 eV, a Γ-centred 3×3 mesh, and the Coulomb kernel cut off across the vacuum. The PAW files are Ti_sv, Si_GW, Co, C, H and O. Each energy is the difference of two self-consistent total energies, with and without the hole (ΔSCF). The hole is spherical and has no spin, and the rest of the core is frozen. The runs have no spin. The electron goes to the Fermi level. Our own classical correction, for a charge and its mirror image with the calculated dipole, takes out the repulsion of the hole's periodic images. Charges are Bader's, from critic2, and count the hole's own. They're only a rough guide to a shift, since a hole makes its atom's basin swell, and the border between two atoms of one element moves easily. So a species' gain of Bader electrons overstates what the hole draws from the slab, most of all where its atom is bonded to the surface. A bond here is a distance within about 0.4 Å of the sum of two covalent radii.", "scale": "The calculation gives only differences, so each functional is made to match one measured line of each element, which no shift depends on: Co 2p3/2 at 778.06 eV from the Fermi level in CoTe₂ (as given by Shelke et al., 2025); O 1s at 539.9 eV in H2O gas (as given by Ozaki et al., 2016); C 1s at 290.84 eV in CH4 gas (as given by Wang and Chong, 2025); Ti 2p3/2 at 453.8 eV from the Fermi level in titanium (as given by the X-Ray Data Booklet); Si 2p3/2 at 107.1 eV in SiH4 gas (our estimate from the 107.3 eV that Ozaki et al., 2016 give for Si 2p, which we take for the doublet's centre).", "known_errors": "Our lab check was on faces of metals, clean and with atoms or small molecules. r²SCAN missed 19 measured shifts of the substrate's own top atoms by 0.07 eV on average, or 20% of their mean size (RPBE by 0.06 eV and PBEsol by 0.06 eV), and by 0.1 at most, and had the right sign in 15 of the 15 of 0.2 eV or more. It missed 34 binding energies by 0.20 eV on average, or 0.05% (RPBE by 0.26 eV and PBEsol by 0.27 eV), and by 0.7 at most. In a change of those from one species or surface to another it missed by 0.29 eV, or 23% of the changes' mean size. That met our own marks. It had no case like this one, with such a species on this sort of substrate, so these values' errors may be larger. A transition metal's own line in a compound is less sure: r²SCAN missed 6 measured shifts of Ti, Cr, Fe and Co between gases by 0.45 eV on average, or 18% (HSE06 by 0.30 eV). The scale of Co and Ti is set in a metallic crystal, and carries over to other materials less well. On such scales r²SCAN's binding energies of gases were off from measurements by -0.1 to +0.1 eV for Sn, -1.2 to -0.3 eV for Ti, -1.1 to -0.3 eV for Cr, +0.3 to +0.4 eV for Fe and +0.2 to +0.9 eV for Co (at most 0.3%), and no other element was tested. A distance between such a line and another element's has that error too, and shifts between like compounds should be surer. On the molecules by which we chose the PAW files, r²SCAN's shifts differed on average from those of all-electron PySCF, whose whole core relaxes, by 0.04 eV for Co (5%; 2 molecules; 0.17 eV in the final-state part alone), 0.03 eV for O (2%; 8 molecules; 0.05 eV in the final-state part alone), 0.05 eV for C (1%; 10 molecules; 0.03 eV in the final-state part alone), 0.09 eV for Ti (3%; 3 molecules; 0.10 eV in the final-state part alone) and 0.18 eV for Si (7%; 6 molecules; 0.11 eV in the final-state part alone). In tests on Al, Cu or Ru, a line moved by 0.02 eV on average and 0.07 at most with the holes twice as far apart, at the same coverage (6 holes, in PBEsol); by 0.01 eV on average and 0.02 at most with a finer k-mesh (6 holes, in PBEsol); by 0.04 eV on average and 0.14 at most with a cutoff of 600 eV and exact projectors (6 holes, in r²SCAN). At the top of a tall species the holes' distance moved one by 0.11 eV. No thicker slab of a metal was tested. No shift of a surface species from a free molecule was checked against measurements, and such a one also has the error of the face's vacuum level. The lines are for this coverage, and include the field of the species in the other cells. In three PBEsol tests outside metals, a quarter of the coverage moved a line by 0.14 to 0.37 eV, or 14 to 27% of the species' change to the vacuum level. A line also depends on its structure: bonds 0.02 Å shorter moved one molecule's Hf 4f by 0.22 eV.", "not_calculated": "The lines of 2 further sorts of atom in or beside the species.", "substrate": {"about": "Its own lines are of a hole in a supercell of 108 atoms of the bulk crystal, at the slab's calculated lattice. The scales' crystals have lattices of their own, so even a pure metal's line can differ a little from the one that sets its scale.", "binding_energy_eV": {"Ti 2p3/2": {"r²SCAN": 453.35, "RPBE": 453.39, "PBEsol": 453.36}, "Si 2p3/2": {"r²SCAN": 98.97, "RPBE": 99.08, "PBEsol": 99.16}}, "clean_face's_work_function_eV": {"r²SCAN": 3.76, "RPBE": 3.66, "PBEsol": 3.84}, "work_function_with_the_species_in_r²SCAN_eV": 3.67}, "lines": [{"line": "Co 2p3/2", "atom": "Co1", "which_is": "Co in CoCp(CO)2, bonded to 7 C, and to Si and Ti of the surface", "atoms_like_it_with_itself": 1, "bond_lengths_ang": {"C": "1.81 to 2.09", "surface Si": [2.54], "surface Ti": [2.69]}, "height_over_the_clean_face's_outermost_heavy_atom_ang": 2.1, "binding_energy_eV": {"r²SCAN": 779.43, "RPBE": 779.39, "PBEsol": 779.39}, "shifts": [{"from": "free CoCp(CO)2's Co bonded to 7 C", "eV": {"r²SCAN": -3.29, "RPBE": -3.28, "PBEsol": -3.2}, "initial-state_part_in_r²SCAN_eV": -0.21, "final-state_part_in_r²SCAN_eV": -3.08}], "in_r²SCAN": {"bader_charge_without_and_with_the_hole_e": [0.47, 0.35], "species'_gain_of_bader_electrons_with_the_hole": 0.95, "correction_for_the_hole's_images_already_included_eV": 0.0}}, {"line": "O 1s", "atom": "O2", "which_is": "O in CoCp(CO)2, bonded to C, and to Si and Ti of the surface", "atoms_like_it_with_itself": 1, "bond_lengths_ang": {"C": [1.49], "surface Si": [1.78], "surface Ti": [2.16]}, "height_over_the_clean_face's_outermost_heavy_atom_ang": 1.3, "binding_energy_eV": {"r²SCAN": 531.68, "RPBE": 531.62, "PBEsol": 531.8}, "shifts": [{"from": "free CoCp(CO)2's O bonded to C", "eV": {"r²SCAN": -3.59, "RPBE": -3.59, "PBEsol": -3.44}, "initial-state_part_in_r²SCAN_eV": -0.62, "final-state_part_in_r²SCAN_eV": -2.97}], "in_r²SCAN": {"bader_charge_without_and_with_the_hole_e": [-1.3, -0.83], "species'_gain_of_bader_electrons_with_the_hole": 0.67, "correction_for_the_hole's_images_already_included_eV": 0.0}}, {"line": "C 1s", "atom": "C3", "which_is": "C in CoCp(CO)2, bonded to O and Co, and to 2 Si and Ti of the surface", "atoms_like_it_with_itself": 1, "bond_lengths_ang": {"O": [1.49], "Co": [1.96], "surface Si": [1.88, 2.07], "surface Ti": [2.12]}, "height_over_the_clean_face's_outermost_heavy_atom_ang": 0.9, "binding_energy_eV": {"r²SCAN": 284.2, "RPBE": 284.27, "PBEsol": 284.49}, "shifts": [{"from": "free CoCp(CO)2's C bonded to O and Co", "eV": {"r²SCAN": -4.87, "RPBE": -4.62, "PBEsol": -4.53}, "initial-state_part_in_r²SCAN_eV": -1.35, "final-state_part_in_r²SCAN_eV": -3.52}], "in_r²SCAN": {"bader_charge_without_and_with_the_hole_e": [-0.94, -1.16], "species'_gain_of_bader_electrons_with_the_hole": 0.85, "correction_for_the_hole's_images_already_included_eV": 0.0}}, {"line": "O 1s", "atom": "O4", "which_is": "O in CoCp(CO)2, bonded to C, and to Ti of the surface", "atoms_like_it_with_itself": 1, "bond_lengths_ang": {"C": [1.25], "surface Ti": [2.04]}, "height_over_the_clean_face's_outermost_heavy_atom_ang": 2.1, "binding_energy_eV": {"r²SCAN": 531.58, "RPBE": 531.53, "PBEsol": 531.68}, "shifts": [{"from": "free CoCp(CO)2's O bonded to C", "eV": {"r²SCAN": -3.68, "RPBE": -3.67, "PBEsol": -3.56}, "initial-state_part_in_r²SCAN_eV": -0.64, "final-state_part_in_r²SCAN_eV": -3.04}], "in_r²SCAN": {"bader_charge_without_and_with_the_hole_e": [-1.19, -0.78], "species'_gain_of_bader_electrons_with_the_hole": 0.88, "correction_for_the_hole's_images_already_included_eV": 0.0}}, {"line": "C 1s", "atom": "C5", "which_is": "C in CoCp(CO)2, bonded to O and Co, and to Si and Ti of the surface", "atoms_like_it_with_itself": 1, "bond_lengths_ang": {"O": [1.25], "Co": [1.81], "surface Si": [2.17], "surface Ti": [2.18]}, "height_over_the_clean_face's_outermost_heavy_atom_ang": 1.6, "binding_energy_eV": {"r²SCAN": 285.13, "RPBE": 285.1, "PBEsol": 285.31}, "shifts": [{"from": "free CoCp(CO)2's C bonded to O and Co", "eV": {"r²SCAN": -3.93, "RPBE": -3.78, "PBEsol": -3.71}, "initial-state_part_in_r²SCAN_eV": -0.35, "final-state_part_in_r²SCAN_eV": -3.58}], "in_r²SCAN": {"bader_charge_without_and_with_the_hole_e": [0.14, -0.48], "species'_gain_of_bader_electrons_with_the_hole": 1.04, "correction_for_the_hole's_images_already_included_eV": 0.0}}, {"line": "C 1s", "atom": "C6", "which_is": "C in CoCp(CO)2, bonded to H, 2 C and Co", "atoms_like_it_with_itself": 5, "bond_lengths_ang": {"H": [1.08], "C": [1.42, 1.43], "Co": [2.09]}, "height_over_the_clean_face's_outermost_heavy_atom_ang": 3.1, "binding_energy_eV": {"r²SCAN": 284.88, "RPBE": 284.83, "PBEsol": 284.9}, "shifts": [{"from": "free CoCp(CO)2's C bonded to H, 2 C and Co", "eV": {"r²SCAN": -2.27, "RPBE": -2.32, "PBEsol": -2.27}, "initial-state_part_in_r²SCAN_eV": -0.08, "final-state_part_in_r²SCAN_eV": -2.19}], "in_r²SCAN": {"bader_charge_without_and_with_the_hole_e": [-0.14, -1.28], "species'_gain_of_bader_electrons_with_the_hole": 0.68, "range_of_the_like_atoms'_initial-state_shifts_from_this_one_eV": [-0.03, 0.06], "correction_for_the_hole's_images_already_included_eV": -0.02}}, {"line": "Ti 2p3/2", "atom": "Ti7", "which_is": "surface Ti bonded to 7 Si, and to C and Co of the species", "atoms_like_it_with_itself": 1, "bond_lengths_ang": {"Si": "2.52 to 2.97", "species C": [2.12], "species Co": [2.69]}, "height_over_the_clean_face's_outermost_heavy_atom_ang": -0.1, "binding_energy_eV": {"r²SCAN": 453.89, "RPBE": 453.89, "PBEsol": 453.86}, "shifts": [{"from": "the substrate's own line", "eV": {"r²SCAN": 0.54, "RPBE": 0.49, "PBEsol": 0.5}, "initial-state_part_in_r²SCAN_eV": 0.78, "final-state_part_in_r²SCAN_eV": -0.24}], "in_r²SCAN": {"bader_charge_without_and_with_the_hole_e": [1.33, 0.92], "correction_for_the_hole's_images_already_included_eV": 0.0}}, {"line": "Si 2p3/2", "atom": "Si8", "which_is": "surface Si bonded to 2 Si and 3 Ti, and to O and C of the species", "atoms_like_it_with_itself": 1, "bond_lengths_ang": {"Si": [2.45, 2.57], "Ti": [2.61, 2.61, 2.66], "species O": [1.78], "species C": [2.07]}, "height_over_the_clean_face's_outermost_heavy_atom_ang": 0.0, "binding_energy_eV": {"r²SCAN": 100.13, "RPBE": 100.15, "PBEsol": 100.22}, "shifts": [{"from": "the substrate's own line", "eV": {"r²SCAN": 1.15, "RPBE": 1.07, "PBEsol": 1.06}, "initial-state_part_in_r²SCAN_eV": 1.01, "final-state_part_in_r²SCAN_eV": 0.14}], "in_r²SCAN": {"bader_charge_without_and_with_the_hole_e": [0.43, -0.14], "correction_for_the_hole's_images_already_included_eV": 0.0}}, {"line": "Ti 2p3/2", "atom": "Ti9", "which_is": "surface Ti bonded to 7 Si, and to O and C of the species", "atoms_like_it_with_itself": 1, "bond_lengths_ang": {"Si": "2.54 to 2.94", "species O": [2.04], "species C": [2.18]}, "height_over_the_clean_face's_outermost_heavy_atom_ang": 0.1, "binding_energy_eV": {"r²SCAN": 454.04, "RPBE": 454.03, "PBEsol": 453.99}, "shifts": [{"from": "the substrate's own line", "eV": {"r²SCAN": 0.68, "RPBE": 0.63, "PBEsol": 0.63}, "initial-state_part_in_r²SCAN_eV": 0.92, "final-state_part_in_r²SCAN_eV": -0.24}], "in_r²SCAN": {"bader_charge_without_and_with_the_hole_e": [1.36, 0.96], "correction_for_the_hole's_images_already_included_eV": 0.0}}, {"line": "Si 2p3/2", "atom": "Si10", "which_is": "surface Si bonded to 2 Si and 3 Ti, and to 2 C of the species", "atoms_like_it_with_itself": 1, "bond_lengths_ang": {"Si": [2.48, 2.55], "Ti": [2.5, 2.54, 2.71], "species C": [1.88, 2.17]}, "height_over_the_clean_face's_outermost_heavy_atom_ang": -0.1, "binding_energy_eV": {"r²SCAN": 99.51, "RPBE": 99.57, "PBEsol": 99.63}, "shifts": [{"from": "the substrate's own line", "eV": {"r²SCAN": 0.53, "RPBE": 0.49, "PBEsol": 0.48}, "initial-state_part_in_r²SCAN_eV": 0.38, "final-state_part_in_r²SCAN_eV": 0.15}], "in_r²SCAN": {"bader_charge_without_and_with_the_hole_e": [0.61, -0.25], "correction_for_the_hole's_images_already_included_eV": 0.0}}], "agreement_of_the_functionals": {"shifts_whose_sign_they_agree_on": 10, "shifts_whose_sign_they_disagree_on": 0, "their_mean_span": "0.12 eV, or 5% of the shifts' mean size"}, "clean_face's_top_atoms'_binding_energies_in_r²SCAN_eV": ["Si bonded to 2 Si and 4 Ti, 0.1 Å deep: 99.04", "Ti bonded to 8 Si, 0.1 Å deep: 453.74", "Ti bonded to 10 Si, 2.2 Å deep: 453.35", "Ti bonded to 10 Si, 2.1 Å deep: 453.68", "Si bonded to 2 Si and 5 Ti, 2.2 Å deep: 99.11"], "structure": {"about": "In Å, with z along the outward normal. The atoms with lines are numbered, and the rest of the species and the slab's nearest atoms follow.", "cell_ang": [[12.547, 0.0, 0.0], [-1.763, 12.492, 0.0], [0.0, 0.0, 22.0]], "atoms": ["Co1 0.00 0.00 0.00", "O2 -0.30 2.98 -0.84", "C3 -0.11 1.55 -1.19", "O4 -2.66 -1.04 -0.06", "C5 -1.66 -0.47 -0.55", "C6 1.83 0.14 1.00", "Ti7 1.49 0.54 -2.17", "Si8 0.94 3.09 -2.11", "Ti9 -3.10 -1.10 -2.05", "Si10 -1.50 0.87 -2.25", "C 1.28 -1.16 1.18", "C 0.89 1.08 1.53", "C -0.23 0.37 2.02", "C 0.01 -1.02 1.79", "H 1.73 -2.09 0.85", "H 2.80 0.37 0.59", "H 0.99 2.16 1.49", "H -1.12 0.80 2.45", "H -0.68 -1.82 2.02", "Ti -1.93 3.55 -2.15", "Si -0.05 -1.58 -1.99", "Si 3.38 2.83 -2.14", "Si -1.56 2.27 -4.30", "Ti -0.70 -0.34 -4.30", "Si 1.04 1.78 -4.32", "Si -3.90 1.73 -2.06", "Si 2.03 -0.86 -4.28", "Ti 0.21 4.40 -4.24", "Si -3.48 0.26 -4.26", "Si -2.12 -3.52 -2.21", "Si -2.50 -2.36 -4.30", "Ti 2.45 5.28 -2.19", "Si -5.74 -0.33 -2.22", "Si -4.68 -3.43 -2.20", "Si 4.27 -0.24 -2.20", "Si 2.43 -2.26 -2.12", "Si 2.91 3.89 -4.31", "Si -0.26 5.91 -2.21", "Ti -5.21 -1.87 -4.24", "Ti 3.77 1.27 -4.24"]}, "run_times": ["the ground state of a slab in VASP, in PBEsol and then RPBE and then r²SCAN (111 atoms): 4,554 s on 16 vCPUs (AMD EPYC).", "a core hole of a slab in VASP, in PBEsol and then RPBE and then r²SCAN, 10 runs (111 atoms): 2,376 to 5,624 s each on 16 vCPUs (AMD EPYC, Intel Xeon)."]}